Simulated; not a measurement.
{"formula": "C4H12O14P2Zn", "space_group": "P-1", "property": "infrared spectrum", "method": {"name": "r²SCAN+rVV10, from the harmonic vibrations at Γ and the Born charges, with the response to a field in r²SCAN", "program": "dft", "known_error": "In our tests of r²SCAN on 200 measured infrared and Raman lines of 41 crystals, half of the frequencies were within 1.6% and nine in ten within 7%, soft ones worst, but no intensity was compared with a measurement."}, "notes": ["By symmetry, the optical modes are 48Ag, seen in Raman spectra alone; and 48Au, seen in infrared spectra alone.", "Only a few kinds of bond are examined in naming a mode's motion, so it may also stretch others.", "The lines are at their harmonic, transverse frequencies. Stability away from Γ wasn't calculated. Intensities are areas, averaged over directions and for a mole of the formula as it's written. A relative one has the largest as 100, and is null where symmetry forbids the line. Only the main shares of the kinetic energy are given.", "The remaining notes are on the crystal's structure and ground state.", "The gap in r²SCAN+rVV10 is typically 20 to 30% too narrow, by our tests."], "caution": "Some of these results are doubtful; see the notes after them.", "structure": {"cell": {"a": 5.085, "b": 5.202, "c": 11.654, "alpha": 79.33, "beta": 88.55, "gamma": 84.78}, "sites": [["Zn", "1a", 0, 0, 0], ["H", "2i", 0.0227, 0.8682, 0.6904], ["H", "2i", 0.19, 0.2389, 0.4049], ["H", "2i", 0.2052, 0.2365, 0.8012], ["H", "2i", 0.3867, 0.8324, 0.8232], ["H", "2i", 0.4394, 0.1736, 0.8915], ["H", "2i", 0.4493, 0.7228, 0.4641], ["C", "2i", 0.0254, 0.3028, 0.3447], ["C", "2i", 0.2081, 0.6042, 0.5879], ["P", "2i", 0.2645, 0.4423, 0.1459], ["O", "2i", 0.0898, 0.5124, 0.2555], ["O", "2i", 0.1432, 0.2382, 0.0963], ["O", "2i", 0.2924, 0.7077, 0.0709], ["O", "2i", 0.2813, 0.1021, 0.8641], ["O", "2i", 0.2938, 0.792, 0.5092], ["O", "2i", 0.3008, 0.3741, 0.6044], ["O", "2i", 0.4625, 0.669, 0.7959]], "relaxed_in": "r²SCAN+rVV10", "starting_structure": "a measured one from the Crystallography Open Database"}, "values": {"infrared_active_lines": 48, "strongest_line_cm-1": 2885, "its_intensity_km_per_mol": 6886, "total_intensity_km_per_mol": 28814, "highest_polar_longitudinal_frequency_cm-1": 3594, "lines": [{"frequency_cm-1": 62, "symmetry": "Au", "relative_intensity": 0, "raman_active": false, "kinetic_energy": "O 71%", "motion": "turns C₂H₄PO₆ groups"}, {"frequency_cm-1": 65, "symmetry": "Ag", "relative_intensity": null, "raman_active": true, "kinetic_energy": "O 85%"}, {"frequency_cm-1": 82, "symmetry": "Ag", "relative_intensity": null, "raman_active": true, "kinetic_energy": "O 77%, P 18%"}, {"frequency_cm-1": 82, "symmetry": "Au", "relative_intensity": 0, "raman_active": false, "kinetic_energy": "O 61%, C 16%", "motion": "turns C₂H₄PO₆ groups"}, {"frequency_cm-1": 105, "symmetry": "Ag", "relative_intensity": null, "raman_active": true, "kinetic_energy": "O 74%", "motion": "shifts C₂H₄PO₆ groups"}, {"frequency_cm-1": 114, "symmetry": "Au", "relative_intensity": 0, "raman_active": false, "kinetic_energy": "O 89%", "motion": "bends C₂H₄PO₆ groups"}, {"frequency_cm-1": 118, "symmetry": "Ag", "relative_intensity": null, "raman_active": true, "kinetic_energy": "O 76%, C 18%"}, {"frequency_cm-1": 120, "symmetry": "Au", "relative_intensity": 0, "raman_active": false, "kinetic_energy": "O 64%, Zn 28%"}, {"frequency_cm-1": 120, "symmetry": "Ag", "relative_intensity": null, "raman_active": true, "kinetic_energy": "O 87%", "motion": "bends C₂H₄PO₆ groups"}, {"frequency_cm-1": 134, "symmetry": "Ag", "relative_intensity": null, "raman_active": true, "kinetic_energy": "O 78%"}, {"frequency_cm-1": 137, "symmetry": "Au", "relative_intensity": 0, "raman_active": false, "kinetic_energy": "O 82%"}, {"frequency_cm-1": 145, "symmetry": "Ag", "relative_intensity": null, "raman_active": true, "kinetic_energy": "O 78%"}, {"frequency_cm-1": 156, "symmetry": "Au", "relative_intensity": 2, "raman_active": false, "kinetic_energy": "O 58%, Zn 37%"}, {"frequency_cm-1": 164, "symmetry": "Ag", "relative_intensity": null, "raman_active": true, "kinetic_energy": "O 73%", "motion": "turns C₂H₄PO₆ groups"}, {"frequency_cm-1": 179, "symmetry": "Ag", "relative_intensity": null, "raman_active": true, "kinetic_energy": "O 72%, C 17%", "motion": "bends C₂H₄PO₆ groups"}, {"frequency_cm-1": 182, "symmetry": "Au", "relative_intensity": 0, "raman_active": false, "kinetic_energy": "Zn 49%, O 43%"}, {"frequency_cm-1": 184, "symmetry": "Au", "relative_intensity": 0, "raman_active": false, "kinetic_energy": "O 75%", "motion": "bends C₂H₄PO₆ groups"}, {"frequency_cm-1": 208, "symmetry": "Au", "relative_intensity": 0, "raman_active": false, "kinetic_energy": "Zn 41%, C 26%, O 16%"}, {"frequency_cm-1": 237, "symmetry": "Au", "relative_intensity": 1, "raman_active": false, "kinetic_energy": "O 52%, Zn 23%, H 15%"}, {"frequency_cm-1": 239, "symmetry": "Ag", "relative_intensity": null, "raman_active": true, "kinetic_energy": "O 44%, C 30%, H 24%", "motion": "bends C₂H₄PO₆ groups"}, {"frequency_cm-1": 244, "symmetry": "Ag", "relative_intensity": null, "raman_active": true, "kinetic_energy": "O 84%", "motion": "shifts H₂O groups"}, {"frequency_cm-1": 256, "symmetry": "Au", "relative_intensity": 3, "raman_active": false, "kinetic_energy": "O 62%"}, {"frequency_cm-1": 269, "symmetry": "Au", "relative_intensity": 0, "raman_active": false, "kinetic_energy": "O 72%", "motion": "bends C₂H₄PO₆ groups"}, {"frequency_cm-1": 281, "symmetry": "Ag", "relative_intensity": null, "raman_active": true, "kinetic_energy": "O 72%"}, {"frequency_cm-1": 308, "symmetry": "Au", "relative_intensity": 1, "raman_active": false, "kinetic_energy": "O 80%"}, {"frequency_cm-1": 310, "symmetry": "Ag", "relative_intensity": null, "raman_active": true, "kinetic_energy": "O 73%", "motion": "bends C₂H₄PO₆ groups"}, {"frequency_cm-1": 334, "symmetry": "Ag", "relative_intensity": null, "raman_active": true, "kinetic_energy": "O 83%", "motion": "shifts H₂O groups"}, {"frequency_cm-1": 349, "symmetry": "Au", "relative_intensity": 0, "raman_active": false, "kinetic_energy": "O 76%", "motion": "shifts H₂O groups"}, {"frequency_cm-1": 360, "symmetry": "Ag", "relative_intensity": null, "raman_active": true, "kinetic_energy": "O 84%", "motion": "bends C₂H₄PO₆ groups"}, {"frequency_cm-1": 370, "symmetry": "Au", "relative_intensity": 4, "raman_active": false, "kinetic_energy": "O 87%", "motion": "bends C₂H₄PO₆ groups"}, {"frequency_cm-1": 389, "symmetry": "Ag", "relative_intensity": null, "raman_active": true, "kinetic_energy": "O 88%", "motion": "bends C₂H₄PO₆ groups"}, {"frequency_cm-1": 400, "symmetry": "Au", "relative_intensity": 0, "raman_active": false, "kinetic_energy": "O 85%", "motion": "bends C₂H₄PO₆ groups"}, {"frequency_cm-1": 444, "symmetry": "Ag", "relative_intensity": null, "raman_active": true, "kinetic_energy": "O 83%", "motion": "bends C₂H₄PO₆ groups"}, {"frequency_cm-1": 459, "symmetry": "Au", "relative_intensity": 4, "raman_active": false, "kinetic_energy": "O 77%", "motion": "bends C₂H₄PO₆ groups"}, {"frequency_cm-1": 514, "symmetry": "Ag", "relative_intensity": null, "raman_active": true, "kinetic_energy": "O 71%, P 16%", "motion": "bends C₂H₄PO₆ groups"}, {"frequency_cm-1": 516, "symmetry": "Au", "relative_intensity": 5, "raman_active": false, "kinetic_energy": "O 64%, P 22%", "motion": "bends C₂H₄PO₆ groups"}, {"frequency_cm-1": 521, "symmetry": "Au", "relative_intensity": 3, "raman_active": false, "kinetic_energy": "O 72%, P 24%", "motion": "bends C₂H₄PO₆ groups"}, {"frequency_cm-1": 541, "symmetry": "Ag", "relative_intensity": null, "raman_active": true, "kinetic_energy": "O 68%, P 28%", "motion": "bends C₂H₄PO₆ groups"}, {"frequency_cm-1": 550, "symmetry": "Ag", "relative_intensity": null, "raman_active": true, "kinetic_energy": "O 65%, P 20%", "motion": "bends C₂H₄PO₆ groups"}, {"frequency_cm-1": 563, "symmetry": "Au", "relative_intensity": 0, "raman_active": false, "kinetic_energy": "O 36%, C 29%, H 26%", "motion": "bends C₂H₄PO₆ groups"}, {"frequency_cm-1": 567, "symmetry": "Au", "relative_intensity": 0, "raman_active": false, "kinetic_energy": "O 44%, C 28%, H 17%", "motion": "bends C₂H₄PO₆ groups"}, {"frequency_cm-1": 574, "symmetry": "Ag", "relative_intensity": null, "raman_active": true, "kinetic_energy": "C 48%, H 32%, O 20%", "motion": "bends C₂H₄PO₆ groups"}, {"frequency_cm-1": 638, "symmetry": "Au", "relative_intensity": 3, "raman_active": false, "kinetic_energy": "H 83%", "motion": "turns H₂O groups"}, {"frequency_cm-1": 640, "symmetry": "Ag", "relative_intensity": null, "raman_active": true, "kinetic_energy": "H 78%, O 17%", "motion": "turns H₂O groups"}, {"frequency_cm-1": 673, "symmetry": "Ag", "relative_intensity": null, "raman_active": true, "kinetic_energy": "O 50%, C 23%, H 20%", "motion": "bends C₂H₄PO₆ groups"}, {"frequency_cm-1": 688, "symmetry": "Au", "relative_intensity": 2, "raman_active": false, "kinetic_energy": "H 43%, O 35%, C 16%"}, {"frequency_cm-1": 707, "symmetry": "Au", "relative_intensity": 4, "raman_active": false, "kinetic_energy": "H 56%, O 27%"}, {"frequency_cm-1": 710, "symmetry": "Ag", "relative_intensity": null, "raman_active": true, "kinetic_energy": "H 88%", "motion": "turns H₂O groups"}, {"frequency_cm-1": 811, "symmetry": "Ag", "relative_intensity": null, "raman_active": true, "kinetic_energy": "H 93%"}, {"frequency_cm-1": 816, "symmetry": "Au", "relative_intensity": 2, "raman_active": false, "kinetic_energy": "H 94%", "motion": "bends C₂H₄PO₆ groups"}, {"frequency_cm-1": 854, "symmetry": "Au", "relative_intensity": 8, "raman_active": false, "kinetic_energy": "O 67%, P 15%", "motion": "stretches P–O"}, {"frequency_cm-1": 856, "symmetry": "Ag", "relative_intensity": null, "raman_active": true, "kinetic_energy": "O 63%, P 16%", "motion": "stretches P–O"}, {"frequency_cm-1": 922, "symmetry": "Ag", "relative_intensity": null, "raman_active": true, "kinetic_energy": "O 51%, C 28%"}, {"frequency_cm-1": 924, "symmetry": "Au", "relative_intensity": 6, "raman_active": false, "kinetic_energy": "O 60%, C 19%", "motion": "stretches P–O"}, {"frequency_cm-1": 937, "symmetry": "Au", "relative_intensity": 3, "raman_active": false, "kinetic_energy": "H 40%, O 36%, C 15%"}, {"frequency_cm-1": 939, "symmetry": "Ag", "relative_intensity": null, "raman_active": true, "kinetic_energy": "O 54%, C 20%, P 18%", "motion": "stretches P–O antisymmetrically"}, {"frequency_cm-1": 939, "symmetry": "Ag", "relative_intensity": null, "raman_active": true, "kinetic_energy": "H 87%", "motion": "turns H₂O groups"}, {"frequency_cm-1": 941, "symmetry": "Au", "relative_intensity": 10, "raman_active": false, "kinetic_energy": "H 61%, O 25%"}, {"frequency_cm-1": 1002, "symmetry": "Ag", "relative_intensity": null, "raman_active": true, "kinetic_energy": "H 96%", "motion": "bends C₂H₄PO₆ groups"}, {"frequency_cm-1": 1010, "symmetry": "Au", "relative_intensity": 3, "raman_active": false, "kinetic_energy": "H 48%, C 42%", "motion": "bends C₂H₄PO₆ groups"}, {"frequency_cm-1": 1019, "symmetry": "Ag", "relative_intensity": null, "raman_active": true, "kinetic_energy": "C 54%, H 40%", "motion": "bends C₂H₄PO₆ groups"}, {"frequency_cm-1": 1030, "symmetry": "Au", "relative_intensity": 4, "raman_active": false, "kinetic_energy": "H 84%", "motion": "bends C₂H₄PO₆ groups"}, {"frequency_cm-1": 1089, "symmetry": "Au", "relative_intensity": 25, "raman_active": false, "kinetic_energy": "O 59%, P 20%, C 17%"}, {"frequency_cm-1": 1115, "symmetry": "Ag", "relative_intensity": null, "raman_active": true, "kinetic_energy": "O 65%, P 27%", "motion": "stretches P–O"}, {"frequency_cm-1": 1120, "symmetry": "Au", "relative_intensity": 3, "raman_active": false, "kinetic_energy": "O 60%, C 23%"}, {"frequency_cm-1": 1128, "symmetry": "Ag", "relative_intensity": null, "raman_active": true, "kinetic_energy": "O 52%, C 31%", "motion": "stretches C–O"}, {"frequency_cm-1": 1220, "symmetry": "Ag", "relative_intensity": null, "raman_active": true, "kinetic_energy": "O 57%, P 36%", "motion": "stretches P–O"}, {"frequency_cm-1": 1231, "symmetry": "Au", "relative_intensity": 19, "raman_active": false, "kinetic_energy": "O 53%, P 34%", "motion": "stretches P–O antisymmetrically"}, {"frequency_cm-1": 1256, "symmetry": "Ag", "relative_intensity": null, "raman_active": true, "kinetic_energy": "H 88%", "motion": "bends C₂H₄PO₆ groups"}, {"frequency_cm-1": 1258, "symmetry": "Au", "relative_intensity": 0, "raman_active": false, "kinetic_energy": "H 86%", "motion": "bends C₂H₄PO₆ groups"}, {"frequency_cm-1": 1289, "symmetry": "Ag", "relative_intensity": null, "raman_active": true, "kinetic_energy": "C 34%, H 34%, O 32%", "motion": "stretches C–O"}, {"frequency_cm-1": 1295, "symmetry": "Au", "relative_intensity": 5, "raman_active": false, "kinetic_energy": "H 53%, C 25%, O 21%", "motion": "bends C₂H₄PO₆ groups"}, {"frequency_cm-1": 1314, "symmetry": "Ag", "relative_intensity": null, "raman_active": true, "kinetic_energy": "H 91%", "motion": "bends C₂H₄PO₆ groups"}, {"frequency_cm-1": 1322, "symmetry": "Au", "relative_intensity": 9, "raman_active": false, "kinetic_energy": "H 80%", "motion": "bends C₂H₄PO₆ groups"}, {"frequency_cm-1": 1391, "symmetry": "Ag", "relative_intensity": null, "raman_active": true, "kinetic_energy": "H 65%, C 27%", "motion": "bends C₂H₄PO₆ groups"}, {"frequency_cm-1": 1397, "symmetry": "Au", "relative_intensity": 1, "raman_active": false, "kinetic_energy": "H 70%, C 21%", "motion": "bends C₂H₄PO₆ groups"}, {"frequency_cm-1": 1453, "symmetry": "Au", "relative_intensity": 3, "raman_active": false, "kinetic_energy": "H 92%", "motion": "bends C₂H₄PO₆ groups"}, {"frequency_cm-1": 1460, "symmetry": "Ag", "relative_intensity": null, "raman_active": true, "kinetic_energy": "H 91%", "motion": "bends C₂H₄PO₆ groups"}, {"frequency_cm-1": 1487, "symmetry": "Au", "relative_intensity": 2, "raman_active": false, "kinetic_energy": "C 49%, H 43%"}, {"frequency_cm-1": 1499, "symmetry": "Ag", "relative_intensity": null, "raman_active": true, "kinetic_energy": "H 46%, C 38%, O 16%"}, {"frequency_cm-1": 1652, "symmetry": "Au", "relative_intensity": 5, "raman_active": false, "kinetic_energy": "H 94%", "motion": "bends H₂O groups"}, {"frequency_cm-1": 1663, "symmetry": "Ag", "relative_intensity": null, "raman_active": true, "kinetic_energy": "C 44%, H 39%, O 18%"}, {"frequency_cm-1": 1670, "symmetry": "Ag", "relative_intensity": null, "raman_active": true, "kinetic_energy": "H 74%, C 16%", "motion": "bends H₂O groups"}, {"frequency_cm-1": 1717, "symmetry": "Au", "relative_intensity": 18, "raman_active": false, "kinetic_energy": "C 65%, O 30%", "motion": "stretches C–O"}, {"frequency_cm-1": 2777, "symmetry": "Ag", "relative_intensity": null, "raman_active": true, "kinetic_energy": "H 91%", "motion": "stretches O–H"}, {"frequency_cm-1": 2885, "symmetry": "Au", "relative_intensity": 100, "raman_active": false, "kinetic_energy": "H 93%", "motion": "stretches O–H"}, {"frequency_cm-1": 2942, "symmetry": "Au", "relative_intensity": 70, "raman_active": false, "kinetic_energy": "H 94%", "motion": "stretches O–H"}, {"frequency_cm-1": 2943, "symmetry": "Ag", "relative_intensity": null, "raman_active": true, "kinetic_energy": "H 93%", "motion": "stretches O–H"}, {"frequency_cm-1": 3040, "symmetry": "Au", "relative_intensity": 0, "raman_active": false, "kinetic_energy": "H 95%", "motion": "stretches C–H symmetrically"}, {"frequency_cm-1": 3040, "symmetry": "Ag", "relative_intensity": null, "raman_active": true, "kinetic_energy": "H 95%", "motion": "stretches C–H symmetrically"}, {"frequency_cm-1": 3083, "symmetry": "Au", "relative_intensity": 0, "raman_active": false, "kinetic_energy": "H 91%", "motion": "stretches C–H antisymmetrically"}, {"frequency_cm-1": 3084, "symmetry": "Ag", "relative_intensity": null, "raman_active": true, "kinetic_energy": "H 91%", "motion": "stretches C–H antisymmetrically"}, {"frequency_cm-1": 3108, "symmetry": "Ag", "relative_intensity": null, "raman_active": true, "kinetic_energy": "H 94%", "motion": "stretches O–H"}, {"frequency_cm-1": 3119, "symmetry": "Au", "relative_intensity": 64, "raman_active": false, "kinetic_energy": "H 94%", "motion": "stretches O–H"}, {"frequency_cm-1": 3579, "symmetry": "Au", "relative_intensity": 20, "raman_active": false, "kinetic_energy": "H 94%", "motion": "stretches O–H"}, {"frequency_cm-1": 3585, "symmetry": "Ag", "relative_intensity": null, "raman_active": true, "kinetic_energy": "H 94%", "motion": "stretches O–H"}]}, "ground_state": {"method": "r²SCAN+rVV10", "program": "dft", "energy_above_hull_meV_per_atom": 83, "magnetic_order": "none"}, "notes_on_the_results": {"notes": ["The Born charges, as means over directions and each element's atoms, are 2.42 for Zn, 0.50 for H, 0.96 for C, 3.30 for P and −1.35 for O. A line's dipole needn't follow from the mean Born charges, since their principal values run from −0.02 to 1.76 for H, from −0.25 to 2.19 for C and from −2.37 to −0.44 for O.", "A proton lies in a short hydrogen bond, which harmonic vibrations describe poorly.", "The remaining notes are on the crystal's structure and ground state.", "Its volume ends 5% smaller than in the measured structure from which it began. The calculation leaves out thermal and zero-point expansion."]}, "run_times": {"this_property": ["r²SCAN+rVV10 finite-difference Γ-point phonons with their ground state (33 atoms, 36 k-points): 5.8 min on 16 vCPUs (Intel Xeon).", "r²SCAN DFPT permittivity and Born charges with their ground state (33 atoms, 36 k-points, further k-points of its own for the field's response): 15 s on 16 vCPUs (AMD EPYC).", "Together these used 96 vCPU-minutes."]}}